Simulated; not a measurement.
{"formula": "Pt6SnBi", "space_group": "P4/mmm", "property": "plasma frequency and Fermi velocity", "method": {"name": "r²SCAN", "program": "The DFT code and BoltzTraP2 26.3.1", "known_error": "In our tests on 28 metals, its plasma frequencies missed the measured ones by 13% in the median and were mostly too high, most of all in the magnets Fe and FeSn, at 1.7 and 2.6 times the measured."}, "notes": ["BoltzTraP2 interpolated the bands from 160 irreducible k-points. The sums over the Fermi surface are at 300 K, without spin–orbit coupling. The plasma frequency is Drude's, unscreened. All electrons are taken to have one mean free path λ, which isn't calculated. Correlations that make electrons heavier are left out."], "structure": {"cell": {"a": 4.095, "c": 8.115}, "sites": [["Pt", "1a", 0, 0, 0], ["Pt", "1b", 0, 0, 0.5], ["Pt", "4i", 0, 0.5, 0.2384], ["Sn", "1c", 0.5, 0.5, 0], ["Bi", "1d", 0.5, 0.5, 0.5]], "relaxed_in": "r²SCAN", "starting_structure": "a calculated one from the Alexandria database"}, "values": {"plasma_frequency_eV": 3.07, "rms_fermi_velocity_1e5_m_per_s": 3.85, "resistivity_times_mean_free_path_1e-16_ohm_m2": 21.7, "lowest_plasma_frequency_eV": 2.76, "highest_plasma_frequency_eV": 3.21, "resistivity_times_mean_free_path_along_best_axis_1e-16_ohm_m2": 19.1, "resistivity_times_mean_free_path_along_worst_axis_1e-16_ohm_m2": 30.1}, "ground_state": {"method": "r²SCAN", "program": "dft", "energy_above_hull_meV_per_atom": 99, "magnetic_order": "none"}, "notes_on_the_results": {"notes": ["The plasma frequency is 3.21 eV in the ab plane and 2.76 along c, with a root mean square of 3.07. On their own k-mesh, these sums have 0.41 states per eV and atom at the Fermi level.", "The resistivity times λ is 19.1 × 10⁻¹⁶ Ω m² in the ab plane and 30.1 along c, with a harmonic mean of 21.7.", "The remaining notes are on the crystal's structure and ground state.", "Spin–orbit coupling takes the ground state's density of states at the Fermi level from 0.43 to 0.55 per eV per atom."]}, "run_times": {"this_property": ["r²SCAN single point with band energies, 2 runs (8 atoms, 384 k-points): 21 s (bands at 160 k-points) and 32 s (bands at 65 k-points) on 4 vCPUs.", "r²SCAN single point with band energies (8 atoms, 384 k-points, bands at 320 k-points): 12 s on 16 vCPUs (Intel Xeon).", "BoltzTraP2, band interpolation and Boltzmann transport, 2 runs (8 atoms, 7 bands): 3 s (160 irreducible k-points) and 4 s (65 irreducible k-points) on 4 vCPUs (AMD EPYC).", "Together these used 7.2 vCPU-minutes."]}}